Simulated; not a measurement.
{"formula": "Sr2PdHfO6", "space_group": "P2_1/c", "property": "lattice thermal conductivity", "of": {"temperature_K": 600}, "method": {"name": "the phonons' Boltzmann equation with three-phonon, four-phonon and isotope scattering, and wave-like tunnelling between branches, on forces from r²SCAN", "program": "The DFT code, phono3py 4.13 and FourPhonon 1.3, with our own scripts for the force constants", "known_error": "In our test of r²SCAN near 300 K on 7 crystals with such strongly damped phonons, it was typically a factor of 1.4 from the measured value, and mostly too low."}, "notes": ["The crystal is taken as perfectly ordered, and any mixing of its elements on one kind of site, as in a solid solution, would usually lower the conductivity, and greatly if their masses differ widely.", "The conductivity is a mean over directions, for the perfect lattice as it is at 0 K, whether or not that survives to this temperature.", "The force constants were fitted to the forces in 70 randomly displaced supercells, with Born charges found by perturbation theory with r²SCAN.", "The strongest bonds set the cubic forces' share, which says little of a loosely held atom.", "The carriers' medians are weighted by the heat that each mode carries, and that of the free path needn't be the product of the other two. These medians follow whichever modes still carry the heat, so more scattering can raise them.", "Branches are counted from the lowest at each wavevector.", "The phonons' mesh has 405 wavevectors, and a listed mode's share of the heat is that of all its equivalent wavevectors together. The modes nearest Γ also stand for the longer waves that the mesh misses, so their shares, and those of the lowest frequencies, depend on the mesh. The four-phonon rates are sampled at random, so the lifetime and share of a mode that is scattered mostly that way can be far off.", "Tunnelling between branches is in the conductivity, and is left out of the shares of the heat and of the medians.", "An element's sites are numbered in the order in which the structure lists them.", "Wavevectors q are in the reciprocal axes of the conventional cell.", "The values leave out spin–orbit coupling.", "The remaining notes are on the crystal's structure and ground state.", "In our tests on compounds of Rh, Ir, Pd, Pt or Au with oxygen or a halogen, the gap in r²SCAN was typically 30 to 50% narrower than HSE06's, which may itself be too wide."], "caution": "Some of these results are doubtful; see the notes after them.", "values": {"conductivity_W_per_m_K": 2.2, "conductivity_by_axis_W_per_m_K": {"a": 2.2, "b": 2.2, "c": 2.2}, "isotopically_pure_conductivity_W_per_m_K": 2.2, "conductivity_in_100_nm_grains_W_per_m_K": 1.9, "frequency_below_which_heat_is_carried_in_100_nm_grains_cm-1": {"50%": 77, "90%": 398}, "percent_of_heat_by_the_lowest_three_branches_in_100_nm_grains": 54, "lattice_thermal_diffusivity_mm2_per_s": 0.72, "isochoric_heat_capacity_MJ_per_m3_K": 3.03, "heat_carriers": {"median_free_path_nm": 7.7, "median_speed_km_per_s": 2.9, "median_lifetime_ps": 2.5, "percent_of_heat_capacity_that_carries_half_the_heat": 0.79}, "frequency_below_which_heat_is_carried_cm-1": {"50%": 64, "90%": 355}, "percent_of_heat_by_frequency_cm-1": {"0 to 100": 66, "100 to 200": 16, "200 to 300": 6, "300 to 400": 4, "400 to 500": 1, "500 to 600": 2, "600 to 700": 6}, "percent_of_heat_by_branch": {"1": 23, "2": 19, "3": 19, "4": 2, "5": 3, "6": 1, "7 to 60": 34}, "modes_that_carry_the_most_heat": [{"branch": 3, "at": "q = (1/9, 0, −1/5)", "equivalent_wavevectors": 2, "frequency_cm-1": 46, "speed_km_per_s": 6.0, "lifetime_ps": 12, "percent_of_heat": 4.3}, {"branch": 3, "at": "q = (1/9, 0, 0)", "equivalent_wavevectors": 2, "frequency_cm-1": 49, "speed_km_per_s": 5.9, "lifetime_ps": 12, "percent_of_heat": 4.2}, {"branch": 3, "at": "q = (0, 1/9, 0)", "equivalent_wavevectors": 2, "frequency_cm-1": 42, "speed_km_per_s": 6.2, "lifetime_ps": 12, "percent_of_heat": 3.9}, {"branch": 2, "at": "q = (0, 0, 1/5)", "equivalent_wavevectors": 2, "frequency_cm-1": 27, "speed_km_per_s": 3.2, "lifetime_ps": 21, "percent_of_heat": 2.1}, {"branch": 1, "at": "q = (1/9, 1/9, −1/5)", "equivalent_wavevectors": 4, "frequency_cm-1": 30, "speed_km_per_s": 3.0, "lifetime_ps": 14, "percent_of_heat": 2.0}, {"branch": 1, "at": "q = (0, 1/9, 0)", "equivalent_wavevectors": 2, "frequency_cm-1": 21, "speed_km_per_s": 3.1, "lifetime_ps": 24, "percent_of_heat": 2.0}, {"branch": 2, "at": "q = (1/9, 1/9, −1/5)", "equivalent_wavevectors": 4, "frequency_cm-1": 35, "speed_km_per_s": 3.5, "lifetime_ps": 8.5, "percent_of_heat": 1.7}, {"branch": 1, "at": "q = (1/9, 0, −1/5)", "equivalent_wavevectors": 2, "frequency_cm-1": 27, "speed_km_per_s": 3.5, "lifetime_ps": 13, "percent_of_heat": 1.6}], "heat_capacity_weighted_anharmonic_linewidth_percent_of_frequency": 5.3, "cubic_forces_at_classical_thermal_displacements_percent_of_harmonic": 21, "four_phonon_percent_of_heat_carrying_phonons_scattering": 17, "tunnelling_percent_of_conductivity": 31}, "structure": {"cell": {"a": 5.676, "b": 5.649, "c": 9.799, "beta": 125.29}, "sites": [["Sr", "4e", 0.2455, 0.0182, 0.749], ["Pd", "2a", 0, 0, 0], ["Hf", "2d", 0.5, 0, 0.5], ["O", "4e", 0.1927, 0.2285, 0.4714], ["O", "4e", 0.2412, 0.7218, 0.4706], ["O", "4e", 0.3019, 0.0061, 0.2463]], "relaxed_in": "r²SCAN", "starting_structure": "a guess, made by putting other elements into another crystal's structure, and relaxing or resizing it with learned potentials"}, "ground_state": {"method": "r²SCAN", "program": "dft", "energy_above_hull_meV_per_atom": 0, "magnetic_order": "none"}, "notes_on_the_results": {"notes": ["The conductivity would be 15% higher without four-phonon scattering, and 1% lower in the relaxation-time approximation.", "Our own correction for the longest sound waves, which phono3py's mesh samples poorly, gives 10% of the conductivity.", "The grains' walls are taken to scatter every phonon. The conductivity in grains includes 0.67 W/(m K) of tunnelling, which was calculated again with the walls' scattering added to the modes' widths.", "Tunnelling isn't calculated again for the mean values without four-phonon scattering and with one isotope of each element, but is held at 0.67 W/(m K).", "By the fitted force constants, the lowest optical mode at Γ is 78 cm⁻¹, with 58% of its kinetic energy on Sr and 42% on O (21% on O2 and 20% on O1); and the lowest mode of the waves that double the cell, at q = (0, 0, 1/2), is 59 cm⁻¹, moving the atoms mostly along b, with 46% of its kinetic energy on Sr, 27% on Hf, 17% on O and 10% on Pd. A mode can be low because its atoms are heavy, so these shares needn't show which atom is held most loosely.", "At 600 K its phonons are strongly damped. Heat then also shifts their frequencies, which is left out, and can change the value by a third or more.", "A separate calculation of its harmonic spectrum, by frozen waves, found no imaginary mode at its own wavevectors."]}, "run_times": {"this_property": ["Drawing of randomly displaced supercells: 2 s on 4 vCPUs (AMD EPYC).", "r²SCAN single point, 74 runs: from 5 s (60 atoms, 6 k-points) to 82 s (100 atoms, 2×2×2 k-mesh) on 16 vCPUs, summing to 33 min.", "r²SCAN DFPT permittivity and Born charges with their ground state (20 atoms, 75 k-points, further k-points of its own for the field's response): 3.9 min on 16 vCPUs (Intel Xeon).", "phono3py and FourPhonon, phonon Boltzmann transport with three-phonon scattering and randomly sampled four-phonon processes, after a fit of force constants to given forces (20 atoms, 405 three-phonon q-points): 6.0 min on 16 vCPUs (AMD EPYC).", "Together these used 11 vCPU-hours."]}}